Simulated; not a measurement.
{"formula": "Zr2CrCoIr2Al2", "space_group": "P-4m2", "property": "orbital make-up of the electronic states", "method": {"name": "r²SCAN, with Löwdin's projections of the states", "program": "our DFT code", "known_error": "In our tests on 61 crystals, our DFT code and VASP agreed within 0.05 eV on a centre and 1 point on a share nine times in ten, but another choice of orbitals often changes a share by 10 to 60% of itself, and typically moves a centre by 0.1 eV, or by 0.3 for an early metal's d and 0.7 for a metal's p."}, "notes": ["Our DFT code projects the states on free atoms' orbitals, made orthogonal by Löwdin's method, and our own script averages over energy, so counts and shares are approximate.", "A shell's centre is the mean energy of the middle 80% of its filled states, over all its element's atoms, and its marks are the means around their 10% and 90% points. Its count includes its share of the bonds, so a formally empty shell has one too.", "Energies are from the Fermi level, and states are counted down to −12 eV, or −17 for Zr 4d, Cr 3d and Al 3p. A shell may have gaps between its marks, so its centre is a mean and needn't be a level. Weight in a distant band can pull a mark far out, and the centre too.", "Densities of states are of both spins, and are converged to about 5%, except beside narrow peaks and in dips. Those at the Fermi level are averaged over about 0.1 eV, so beside a steep edge they take in its tail.", "The rest of the states lies in shells that aren't named, such as most elements' outer s, or in no orbital, as between the atoms. Most metals' empty p shells aren't projected on, so their neighbours' counts and shares take in part of that weight.", "These states are calculated without spin–orbit coupling, which would split Ir 5d.", "The remaining notes are on the crystal's structure and ground state.", "r²SCAN puts the magnetic metals Cr, Fe and Co too low in energy beside many of their compounds, so one that has been made can seem unstable, most of all where that element is among its competing phases.", "r²SCAN can give a metal moments that are too large, or that the real one lacks, and can choose the wrong order."], "values": {"filled_shells": {"Zr 4d": {"electrons_per_atom": 3.2, "centre_eV": -3.04, "lower_mark_eV": -5.7, "upper_mark_eV": -0.9}, "Cr 3d": {"electrons_per_atom": 5.0, "centre_eV": -2.47, "lower_mark_eV": -4.4, "upper_mark_eV": -1.1}, "Co 3d": {"electrons_per_atom": 7.8, "centre_eV": -2.12, "lower_mark_eV": -3.9, "upper_mark_eV": -0.9}, "Ir 5d": {"electrons_per_atom": 8.0, "centre_eV": -3.4, "lower_mark_eV": -5.0, "upper_mark_eV": -1.8}, "Al 3p": {"electrons_per_atom": 2.5, "centre_eV": -3.5, "lower_mark_eV": -5.9, "upper_mark_eV": -0.9}}, "states_at_the_fermi_level_per_eV_per_atom": 0.28, "mean_states_per_eV_per_atom_in_ranges_from_the_fermi_level": {"−1.5 to 0 eV": 0.67, "−0.3 to 0 eV": 0.24, "0 to 0.3 eV": 0.2, "0 to 1.5 eV": 0.49}, "shares_at_the_fermi_level_percent": {"Cr 3d": 30, "Zr 4d": 21, "Ir 5d": 20, "Al 3p": 13, "Co 3d": 8, "the rest": 8}, "states_at_the_fermi_level_per_eV_per_atom_of_its_element": {"Zr 4d": 0.23, "Cr 3d": 0.65, "Co 3d": 0.19, "Ir 5d": 0.22, "Al 3p": 0.14}}, "structure": {"cell": {"a": 4.418, "c": 6.367}, "sites": [["Zr", "2g", 0, 0.5, 0.2561], ["Cr", "1a", 0, 0, 0], ["Co", "1c", 0.5, 0.5, 0.5], ["Ir", "1b", 0.5, 0.5, 0], ["Ir", "1d", 0, 0, 0.5], ["Al", "2g", 0, 0.5, 0.7391]], "relaxed_in": "r²SCAN", "starting_structure": "a calculated one from the Open Quantum Materials Database"}, "ground_state": {"method": "r²SCAN", "program": "our DFT code", "energy_above_hull_meV_per_atom": 45, "magnetic_order": "ferrimagnetic"}, "notes_on_the_results": {"notes": ["Within 1.5 eV of the Fermi level the density of states, per eV and atom and averaged over about 0.1 eV, is highest (1.30) at −1.40 eV. Within 1.5 eV of the Fermi level it is lowest (0.18) at +0.20 eV."]}, "run_times": {"this_property": ["Our DFT code, r²SCAN single point with density of states (8 atoms, 384 k-points, 2,475-point k-mesh for the density of states, spin-polarised): 50 s on 16 vCPUs (AMD EPYC)."]}}